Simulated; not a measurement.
{"formula": "AgBiSe3", "space_group": "Cmcm", "property": "lattice thermal conductivity", "of": {"temperature_K": 300}, "method": {"name": "the phonons' Boltzmann equation with three-phonon, four-phonon and isotope scattering but none by electrons, and wave-like tunnelling between branches, on forces from r²SCAN+rVV10", "program": "The DFT code, phono3py 4.13 and FourPhonon 1.3, with our own scripts for the force constants", "known_error": "In our tests near 300 K, some in PBEsol, crystals that were too anharmonic for this method or had imaginary modes came out at 0.3 to 4 times the measured value."}, "notes": ["The crystal is taken as perfectly ordered, and any mixing of its elements on one kind of site, as in a solid solution, would usually lower the conductivity, and greatly if their masses differ widely.", "An element's sites are numbered in the order in which the structure lists them.", "The supercells' electrons are smeared by 0.2 eV, which weakens any anomaly that comes from the Fermi surface.", "Wavevectors q are in the reciprocal axes of the conventional cell. After ≡ comes the shortest equivalent one.", "The vibrations are calculated without spin–orbit coupling, which can shift them with such heavy atoms.", "The remaining notes are on the crystal's structure and ground state.", "r²SCAN+rVV10 puts Cu's and Ag's filled d levels too high, so such a compound's gap is typically 0.6 to 1.1 eV too narrow, and can close."], "caution": "Some of these results are doubtful; see the notes after them.", "values": {"conductivity_W_per_m_K": null}, "structure": {"cell": {"a": 4.119, "b": 14.316, "c": 8.6}, "sites": [["Ag", "4a", 0, 0, 0], ["Bi", "4c", 0, 0.2591, 0.25], ["Se", "4c", 0, 0.8956, 0.25], ["Se", "8f", 0, 0.3763, 0.61]], "relaxed_in": "r²SCAN+rVV10", "starting_structure": "a calculated one from the Alexandria database"}, "ground_state": {"method": "r²SCAN+rVV10", "program": "dft", "energy_above_hull_meV_per_atom": 104, "magnetic_order": "none"}, "notes_on_the_results": {"notes": ["The conductivity isn't settled, since at 300 K the calculated widths of its phonons are on average 16.8% of their frequencies, counting none as over 100%, and we trust this perturbation theory only up to 8%. The fitted force constants give no imaginary phonon.", "The solution itself came to 0.41 W/(m K), as a mean over directions. That and the figures below may be far off, and count as no values. In our tests, crystals that were too anharmonic mostly came out at 0.4 to 0.9 times their measured conductivities, but CuI at 4 times. The force constants were fitted to the forces in 128 randomly displaced supercells, without the long-range forces of Born charges, which need a gap.", "By direction, the solution came to 0.62 W/(m K) along a, 0.32 along b and 0.29 along c.", "In r²SCAN+rVV10 the crystal has no gap, or one of under 0.1 eV. Heat that electrons carry, which is most of a good metal's, is left out, and so is their scattering of phonons. In our test, InAs, InSb and black phosphorus, whose calculated gaps are under 0.1 eV, came within 13% of their measured conductivities. Cu, TiC and θ-TaN came within 15% of the lattice's part in published calculations that have that scattering, but W was 4 times as high. Al was about 2 to 3.5 times as high as published even without it. TiN, HfN, TaC and NbC, which were checked for their high values, were 4 to 9 times as high as published lattice parts.", "The heat capacity is 1.59 MJ/(m³ K). In displacements as large as classical thermal motion's, the cubic forces are 29% of the harmonic ones. The strongest bonds set that figure, which says little of a loosely held atom. Over all the modes, most of which carry little heat, the phonons' widths are on average 16.8% of their frequencies. Four-phonon collisions make 24% of the scattering of those that carry the heat.", "Half of the heat is carried by phonons below 34 cm⁻¹, and nine tenths below 100, in a spectrum that reaches 238 and whose widest gap runs from 189 to 227. Half is carried by free paths of over 1.5 nm, in modes that hold 3.6% of the heat capacity. Half is carried by phonons that are faster than 1.2 km/s, and half by those that live longer than 1.5 ps. These medians follow whichever modes still carry the heat, so more scattering can raise them. Those figures are of the mean over directions. In the worst one, half of the heat is carried by modes that hold 3.1% of the heat capacity, and the carriers' velocities have a median component that way of 0.73 km/s, and their lifetimes a median of 0.98 ps. In the best, those are 2.9%, 1.1 km/s and 1.4 ps.", "By frequency, in steps of 20 cm⁻¹ from zero, the shares of the heat are 29, 30, 18, 8, 5, 3, 2 and 3%, with 3% above 160. By branch, counted from the lowest at each wavevector, the first 6 carry 14, 24, 13, 5, 7 and 4%, and the other 24 together 33%.", "These are the 8 modes with the largest shares of the heat on this mesh of 1,050 wavevectors, each with its number of equivalent wavevectors, its frequency, speed and lifetime, and their joint share: branch 2 at q = (1/15, 1/5, 0), ×4, 12 cm⁻¹, 1.6 km/s, 44 ps, 5.1%; branch 3 at q = (0, 1/5, 0), ×2, 16 cm⁻¹, 3.4 km/s, 6.2 ps, 1.7%; branch 2 at q = (0, 1/5, 0), ×2, 7 cm⁻¹, 1.4 km/s, 37 ps, 1.6%; branch 2 at q = (1/15, 0, 0), ×2, 10 cm⁻¹, 1.8 km/s, 15 ps, 1.4%; branch 1 at q = (0, 1/5, 0), ×2, 7 cm⁻¹, 1.4 km/s, 28 ps, 1.3%; branch 2 at q = (0, 0, 1/7), ×2, 7 cm⁻¹, 1.2 km/s, 27 ps, 1.2%; branch 2 at q = (1/15, 1/5, 1/7), ×8, 14 cm⁻¹, 1.4 km/s, 7.4 ps, 1.2%; branch 3 at q = (0, 0, 1/7), ×2, 16 cm⁻¹, 2.5 km/s, 6.0 ps, 1.1%. The modes nearest Γ also stand for the longer waves that the mesh misses, so their shares, and those of the lowest frequencies, depend on the mesh. The four-phonon rates are sampled at random, so the lifetime and share of a mode that is scattered mostly that way can be far off.", "It would be 24% higher without four-phonon scattering, the same with one isotope of each element, and 4% lower by relaxation times, which treat every collision as resisting the flow. Tunnelling between modes gives 45% of it, or 0.19 W/(m K), which is left out of the shares of the heat above. Our own correction for the longest sound waves, which phono3py's mesh samples poorly, gives 5% of the conductivity. In grains of 100 nm, whose walls scatter every phonon, it is 0.40 W/(m K), or 98% as much. That includes 0.19 W/(m K) of tunnelling, which was calculated again with the walls' scattering added to the modes' widths. Of the heat in those grains, tunnelling aside, half is carried below 36 cm⁻¹ and nine tenths below 104, and the lowest three branches carry 47%. With tunnelling, the conductivity within such a grain is 0.60 W/(m K) along a, 0.30 along b and 0.29 along c. Tunnelling isn't calculated again for the mean values without four-phonon scattering and with one isotope of each element, but is held at 0.19 W/(m K).", "By the fitted force constants, the lowest optical mode at Γ is 23 cm⁻¹, moving the atoms mostly along a, with 58% of its kinetic energy on Se (58% on Se2) and 42% on Ag; and the lowest mode of the waves that double the cell, at q = (1, 0, 1/2) ≡ (0, 1, 1/2), is 10 cm⁻¹, moving the atoms mostly along a, with 41% of its kinetic energy on Bi, 36% on Se (29% on Se2) and 24% on Ag. Under 40 cm⁻¹ the fit can be off by tens of cm⁻¹, and can hide a weak instability. A mode can be low because its atoms are heavy, so these shares needn't show which atom is held most loosely.", "At 300 K its phonons are strongly damped. Heat then also shifts their frequencies, which is left out, and can change the value by a third or more.", "A separate calculation of its harmonic spectrum, by frozen waves, found no imaginary mode at its own wavevectors.", "The remaining notes are on the crystal's structure and ground state.", "The crystal's relaxation began in space group P2_1/m with 10 atoms in the primitive cell, and ended within 0.03 Å of the higher symmetry of space group Cmcm.", "Spin–orbit coupling takes the ground state's density of states at the Fermi level from 0.07 to 0.11 per eV per atom."]}, "run_times": {"this_property": ["Drawing of randomly displaced supercells: 1 s on 4 vCPUs (AMD EPYC).", "r²SCAN+rVV10 single point, 132 runs: from 10 s (30 atoms, 3×3×3 k-mesh) to 2.1 min (50 atoms, 24 k-points) on 16 vCPUs, summing to 1.9 h.", "phono3py and FourPhonon, phonon Boltzmann transport with three-phonon scattering and randomly sampled four-phonon processes, after a fit of force constants to given forces (10 atoms, 1,050 three-phonon q-points): 4.4 min on 16 vCPUs (Intel Xeon).", "Together these used 32 vCPU-hours."]}}